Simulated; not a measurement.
{"formula": "Y2Ni2O7", "space_group": "Fd-3m", "property": "electric field gradients and quadrupole couplings", "method": {"name": "r²SCAN+U (U = 2.4 eV on Ni)", "program": "our DFT code", "known_error": "In our tests on 74 crystals, none a known magnet or with a U, 83 quadrupole couplings lay typically 10% from the measured ones, but small ones can be far off, and in four salts with nearly degenerate d orbitals Fe's Mössbauer splittings were mostly 1.6 to 3 times too large."}, "notes": ["The gradients are for atoms at rest. Vzz is the tensor's principal value of largest size. A coupling is the size of eQVzz/h, for the isotope's tabulated quadrupole moment Q (Stone, IAEA, INDC(NDS)-0833, 2021). A site's number counts its element's sites in the structure's order.", "The gradient at Ni is less sure than the known error says. In our repeats of gradients over 0.3 × 10²¹ V/m² that passed our other checks, our DFT code's and VASP's sizes differed by over a quarter at 17 of 48 sites of Ni and 12 of 44 of Ir, against 4% of all others.", "The remaining notes are on the crystal's structure and ground state.", "In a compound of low-spin Fe, Co or Ni without moments, the gap in r²SCAN+U can be too wide as well as too narrow."], "caution": "Some of these results are doubtful; see the notes after them.", "values": {"sites": {"Y": {"Vzz_1e21_V_per_m2": -13.4, "asymmetry": 0.0}, "Ni": {"Vzz_1e21_V_per_m2": 1.96, "asymmetry": 0.0, "isotope": "61Ni", "quadrupole_coupling_size_MHz": 7.66, "highest_NQR_line_MHz": 3.83}, "O1": {"Vzz_1e21_V_per_m2": 0.0}, "O2": {"Vzz_1e21_V_per_m2": 12.5, "asymmetry": 0.88, "Vzz_axis": "along ⟨110⟩", "isotope": "17O", "quadrupole_coupling_size_MHz": 7.73, "highest_NQR_line_MHz": 2.08}}}, "structure": {"origin_choice": 2, "cell": {"a": 9.81}, "sites": [["Y", "16c", 0, 0, 0], ["Ni", "16d", 0.5, 0.5, 0.5], ["O", "8a", 0.125, 0.125, 0.125], ["O", "48f", 0.4217, 0.125, 0.125]], "relaxed_in": "r²SCAN+U (U = 2.4 eV on Ni)", "starting_structure": "a calculated one from the Alexandria database"}, "ground_state": {"method": "r²SCAN+U", "program": "our DFT code", "energy_above_hull_meV_per_atom": 66, "magnetic_order": "none"}, "notes_on_the_results": {"notes": ["By Löwdin's projections, O2's p orbital along the axis of Vzz holds 1.45 electrons, and the two across it 1.74 each on average. These counts move charge from anions to cations, so they compare only between sites with like neighbours, and to about 0.03 electron. In our tests such counts followed large changes of a gradient, but not always those of about 10%.", "Where the asymmetry is near 1, Vzz's sign and axis say little."]}, "run_times": {"this_property": ["Our DFT code, r²SCAN+U single point with electric field gradients (22 atoms, 6×6×6 k-mesh): 12 s on 4 vCPUs (AMD EPYC).", "Our DFT code, r²SCAN+U single point (22 atoms, 6×6×6 k-mesh): 15 s on 4 vCPUs (AMD EPYC).", "Together these used 1.8 vCPU-minutes."]}}